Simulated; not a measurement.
{"fragment": "cyclo[CH2CH2CHCHCH]", "formula": "C5H7", "face": "Ni₂Al₃(10-11)", "about": "Part of a network of reactions for the thermal atomic layer deposition of Ni2Al3 on itself. The slab was cut from the crystal at rev-vdW-DF2's lattice (a = 4.023, c = 4.895 Å), and is 8.5 Å thick, with its lowest 56% of atoms held and Al outermost. In rev-vdW-DF2 it had the lowest surface energy of 27 endings of 9 low-index faces that aren't polar, each in its smallest cell, at chemical potentials midway between those of the film's equilibria with its two neighbouring solids. In rev-vdW-DF2's tests of this slab with Cl, CO and an adatom, a finer k-mesh than the energies' moved an energy of adsorption by up to 0.01 eV (0.9%), a wider cell (where the site was the same) by 0.01 eV (0.9%), and more held layers by 0.04 eV (2.9%), where the percentages are of those energies' mean size.", "method": "Plane-wave PAW DFT. rev-vdW-DF2 made the structures and vibrations, from starts that learned potentials proposed, and r²SCAN+rVV10, optB88-vdW and RPBE are single points on those structures. optB88-vdW is close kin to rev-vdW-DF2, so their agreement shows little, and RPBE has no dispersion, so it binds large fragments too weakly. A star marks what is adsorbed. Each fragment is alone in its cell on a clean face, where a film that grows is crowded and rough. Energies are electronic, with no zero-point energy unless they say so. The slab is Al60Ni30, with its lowest 50 atoms held, in a cell of 1.21 nm² by 25 Å, with a dipole correction. Its k-mesh is 2×2 shifted for structures and 3×3 for energies, which are extrapolated from a Gaussian smearing of 0.2 eV. Each energy had a search for lower electronic states. rev-vdW-DF2's also tested for a magnet, and the other methods have spin only where it found one. Free molecules and solids were relaxed in rev-vdW-DF2 too, in cells and meshes of their own, and each method has one cutoff for them and the slab. Atoms count as bonded within 1.22 times the sum of their covalent radii plus 0.1 Å, and hollows of different stacking aren't told apart. Wavenumbers are with the slab held still, so by the reduced mass the stretch of a bond to one of its atoms is too low, by up to about half where that atom is much the lighter.", "search": "The learned potential PET-MAD relaxed 112 starts, which were made by docking it at random sites. It then tried 96 changes to the lowest. Another learned potential relaxed 144 more starts. DFT relaxed 5 of the proposed structures.", "known_errors": ["Against 9 binding energies of H, O and small molecules on Ru, Rh and Ir, derived from measurements, the mean absolute error was 0.33 eV (29% of the mean size) in rev-vdW-DF2, 0.49 (43%) in r²SCAN+rVV10, 0.33 (29%) in optB88-vdW and 0.29 (25%) in RPBE. In rev-vdW-DF2, all of them were too strong. RPBE's error is mostly that of NH₃ and two alkanes, which it binds too weakly or not at all. In rev-vdW-DF2, 7 differences between them of over 0.2 eV (0.61 on average) were 25% off, and 100% had the right sign. So rev-vdW-DF2 missed our pass mark (0.2 eV and 25%, with differences under 50% off and 85% right in sign). Trends between faces are barely tested. No measured case had a halogen, a precursor or a large ligand, or was on Mo or a compound.", "A random 75 early fragments were searched again, about three times as hard and from another seed. In rev-vdW-DF2 that found a state over 0.1 eV lower (3% of a mean formation energy) in 6 of them, by at most 0.8 eV. The larger ones among them had had about 50 to 65 starts on PET-MAD, where later ones have 112."], "first_starts_that_became_something_else_on_PET-MAD": {"cyclo[CCHCH2CH2CH]* + H*": 2, "[CH]1[CH]2[CH2][CH2][CH]12*": 1}, "formation_energy_eV": {"reaction": "5 CH4(g) → cyclo[CH2CH2CHCHCH]* + 6.5 H2(g)", "rev-vdW-DF2": 3.57, "r²SCAN+rVV10": 4.19, "optB88-vdW": 3.48, "RPBE": 5.06, "range": "1.58 eV, 39% of their mean size (0.71 eV without RPBE)", "signs": "agree"}, "in_rev-vdW-DF2": {"bonded": "C to 1 Al (×3)", "bonds_to_the_slab_Å": {"C1–Al(s)": [2.02], "C3–Al(s)": [2.06], "C11–Al(s)": [2.06]}, "own_bonds_Å": {"C1–C3": 1.56, "C3–C5": 1.55, "C5–C8": 1.54, "C1–C11": 1.54, "C8–C11": 1.53}, "bader_charge_e": -1.95, "bader_charges_e": {"C1": -0.6, "C3": -0.59, "C5": 0.03, "C8": 0.04, "C11": -0.59}, "work_function_eV": {"clean": 3.87, "with_it": 3.97}, "largest_move_of_a_slab_atom_Å": 0.34, "poses_and_their_eV_above_it_on_the_structures_mesh": [["C to 1 Al (×3)", 0.0], ["C to 1 Al (×3)", 0.17], ["C to 1 Al (×2)", 0.34], ["C to 1 Al (×3)", 0.4], ["C to 1 Al (×3); C to 2 Al", 0.63]], "structure_Å": "C1 0.00 0.00 2.02; H2 -0.47 -0.62 2.81; C3 -0.45 1.49 2.14; H4 -1.33 1.56 2.80; C5 0.75 2.25 2.75; H6 0.47 2.90 3.59; H7 1.23 2.95 2.02; C8 1.79 1.19 3.15; H9 2.82 1.58 3.12; H10 1.59 0.85 4.18; C11 1.54 0.02 2.18; H12 1.91 -0.94 2.58; Al(s) -0.46 -0.72 0.19; Al(s) -1.02 2.10 0.26; Al(s) 2.30 0.11 0.27"}, "run_times": ["a search for a fragment's poses with the learned potential PET-MAD (102 atoms): 648 s on 16 vCPUs (AMD EPYC).", "relaxations with a learned potential, and not DFT (102 atoms): 26 s on one shared H100.", "rev-vdW-DF2 relaxation of a slab, 6 runs (90 to 102 atoms): 31 to 128 s each on 16 vCPUs (AMD EPYC, Intel Xeon).", "rev-vdW-DF2 single point on a slab, with a search for lower electronic states, 3 runs (90 to 102 atoms): 43 to 650 s each on 16 vCPUs (AMD EPYC, Intel Xeon).", "r²SCAN+rVV10 single point on a slab, with a search for lower electronic states, 2 runs (90 to 102 atoms): 135 to 189 s each on 16 vCPUs (AMD EPYC, Intel Xeon).", "optB88-vdW single point on a slab, with a search for lower electronic states, 2 runs (90 to 102 atoms): 32 to 60 s each on 16 vCPUs (AMD EPYC).", "RPBE single point on a slab, with a search for lower electronic states, 2 runs (90 to 102 atoms): 35 to 42 s each on 16 vCPUs (AMD EPYC).", "rev-vdW-DF2 force constants of an adsorbate by finite differences in the DFT code, 2 runs (102 atoms): 636 to 1,775 s each on 16 vCPUs (AMD EPYC, Intel Xeon)."]}